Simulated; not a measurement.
{"formula": "KRhH2F8", "space_group": "P-1", "property": "magnetic ground state among collinear orders", "method": {"name": "r²SCAN+rVV10", "program": "dft", "known_error": "On insulators without a U in our tests, it told rightly whether a magnet has a net moment or is an antiferromagnet in 124 of 135, missed measured ordered moments by 0.4 μB on average, and gave an order to 9 of 22 that really have none. Its competing phases and elements may have used any of our builds. Put on one zero, their energies agreed within 0.13 meV per atom in nine of ten, but about one magnetic run in fifty ended in another state."}, "notes": ["The moments are spins alone, and a site's is that within a sphere whose radius is about 0.4 of its atom's shortest bond. That holds only a third to three quarters of a 4d or 5d ion's spin.", "A label such as F1 counts that element's sites, in the structure's order.", "Without a U, the gap in r²SCAN+rVV10 of a compound with moments on an open d shell can be several times too narrow."], "caution": "Some of these results are doubtful; see the notes after them.", "values": {"magnetic_order": "antiferromagnetic", "kind_of_order_is_decided_in_this_method": true, "net_moment_μB_per_formula_unit": 0.0, "site_moments_μB": {"Rh": [0.98, -0.98], "F1": [0.2, -0.2], "F2": [0.07, -0.07], "F3": [0.04, -0.04]}, "list_of_orders": [{"order": "the ground state's order (spins opposed in all of the Rh–Rh pairs at 4.74 Å, all at 4.79 Å and all at 7.48 Å)", "energy_meV_per_magnetic_atom": -7.6}, {"order": "spins opposed in all of the Rh–Rh pairs at 4.74 Å, all at 4.79 Å and none at 7.48 Å", "energy_meV_per_magnetic_atom": -7.6}, {"order": "spins opposed in none of the Rh–Rh pairs at 4.74 Å, all at 4.79 Å and none at 7.48 Å", "energy_meV_per_magnetic_atom": -4.2}, {"order": "spins opposed in none of the Rh–Rh pairs at 4.74 Å, all at 4.79 Å and all at 7.48 Å", "energy_meV_per_magnetic_atom": -4.2}, {"order": "parallel spins", "energy_meV_per_magnetic_atom": 0}]}, "structure": {"cell": {"a": 4.79, "b": 4.739, "c": 7.482, "alpha": 97.58, "beta": 90.32, "gamma": 110.29}, "sites": [["K", "1a", 0, 0, 0], ["Rh", "1b", 0, 0, 0.5], ["H", "2i", 0.43, 0.6629, 0.2001], ["F", "2i", 0.23, 0.7637, 0.4971], ["F", "2i", 0.2417, 0.2186, 0.331], ["F", "2i", 0.2388, 0.2616, 0.7011], ["F", "2i", 0.3059, 0.6491, 0.0976]], "relaxed_in": "r²SCAN+rVV10", "starting_structure": "a calculated one from the Alexandria database"}, "ground_state": {"method": "r²SCAN+rVV10", "program": "dft", "energy_above_hull_meV_per_atom": 37}, "notes_on_the_results": {"notes": ["By their coarse meshes of k-points, the list's energies can be several meV off.", "Spins are opposed in all of the Rh–Rh pairs at 4.74 Å and in all at 4.79 Å. The spins form alternating (1 −1 1) layers, 3.6 Å apart.", "This is the lowest state found from nine collinear starts. The list's distances and energies, per Rh, are from rougher runs with fewer k-points, on the structure relaxed from parallel spins. With the two compared states relaxed and with the full k-points, this state lies 7.6 meV per Rh below parallel spins. The list leaves out further states, from −4.0 up.", "The ground state leaves out spin–orbit coupling, which is strong on Rh, and can change or remove the moments, and with them the order and any gap."]}}